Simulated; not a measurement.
{"formula": "Mg2Al2S5", "space_group": "P-3m1", "property": "dielectric response", "method": {"name": "r²SCAN perturbation theory for the field, and r²SCAN+rVV10 finite displacements for the vibrations, at 0 K", "program": "dft", "known_error": "In our tests against measurements, in r²SCAN, electronic permittivities of main-group and closed-shell compounds were typically 4% too high (65 crystals), and static ones under 20 were 4% off (85, mostly measured at room temperature)."}, "notes": ["The indices and the reflectance, at normal incidence, hold well below the gap and above the vibrations, and the polarisability is by Clausius and Mossotti's relation. A single permittivity is a mean over directions, and the single index and the reflectance follow from the mean electronic permittivity. The principal indices are listed lowest first, and the birefringence is their spread.", "Tensors have x along a and y in the plane of a and b, and a Born tensor is that of the atom at its site's listed position, with a row for each direction of the field. An element's sites are numbered in the structure's order.", "The listed frequencies are harmonic, at Γ and transverse, with each degenerate set given once. Stability away from Γ wasn't calculated.", "The remaining notes are on the crystal's structure and ground state.", "The gap in r²SCAN+rVV10 is typically 20 to 30% too narrow, by our tests."], "values": {"static_permittivity": 8.62, "electronic_permittivity": 4.58, "ionic_permittivity": 4.03, "refractive_index": 2.14, "principal_refractive_indices": [2.115, 2.153, 2.153], "birefringence": 0.038, "reflectance_below_the_gap": 0.132, "electronic_polarisability_Å3_per_formula_unit": 23.2, "static_permittivity_tensor": [[9.64, 0, 0], [0, 9.64, 0], [0, 0, 6.58]], "electronic_permittivity_tensor": [[4.64, 0, 0], [0, 4.64, 0], [0, 0, 4.47]], "born_charges_e": [{"site": "Mg", "mean": 2.19, "tensor": [[2.28, 0, 0], [0, 2.28, 0], [0, 0, 2.02]]}, {"site": "Al", "mean": 2.51, "tensor": [[2.63, 0, 0], [0, 2.63, 0], [0, 0, 2.28]]}, {"site": "S1", "mean": -2.24, "tensor": [[-2.35, 0, 0], [0, -2.35, 0], [0, 0, -2.02]]}, {"site": "S2", "mean": -1.78, "tensor": [[-2.14, 0, 0], [0, -2.14, 0], [0, 0, -1.06]]}, {"site": "S3", "mean": -1.8, "tensor": [[-1.59, 0, 0], [0, -1.59, 0], [0, 0, -2.22]]}], "infrared_active_frequencies_cm-1": [69, 176, 201, 271, 313, 364, 370, 558], "permittivity_that_each_adds": [0.31, 0.13, 0.06, 1.75, 0.24, 1.14, 0.23, 0.18], "other_optical_frequencies_cm-1": [54, 109, 110, 267, 296, 365, 384, 595], "highest_polar_longitudinal_frequency_cm-1": 596}, "structure": {"cell": {"a": 3.683, "c": 15.205}, "sites": [["Mg", "2d", "1/3", "2/3", 0.0992], ["Al", "2d", "1/3", "2/3", 0.6692], ["S", "1a", 0, 0, 0], ["S", "2d", "1/3", "2/3", 0.3934], ["S", "2d", "1/3", "2/3", 0.811]], "relaxed_in": "r²SCAN+rVV10", "starting_structure": "a calculated one, made by putting other elements into a structure from the Materials Project or the Crystallography Open Database and relaxing it with the learned potential PET-OMat"}, "ground_state": {"method": "r²SCAN+rVV10", "program": "dft", "energy_above_hull_meV_per_atom": 29, "magnetic_order": "none"}, "notes_on_the_results": {"notes": ["Of the 4.03 that the ions add to the mean permittivity, 1.75 comes from the vibration at 271 cm⁻¹ (kinetic energy 63% Mg and 37% S) and 1.14 from that at 364 cm⁻¹ (54% Al and 46% S). The lowest vibration that adds 0.1 or more is at 69 cm⁻¹ (57% S, 25% Al and 18% Mg), and adds 0.31. The polar vibrations' mean frequency, weighted by what each adds and taken over inverse squares, is 193 cm⁻¹.", "The lowest optical vibration's kinetic energy is 56% S and 42% Al, and the highest one's 59% Al and 40% S.", "The structure's symmetry forbids piezoelectricity."]}, "run_times": {"this_property": ["r²SCAN+rVV10 finite-difference Γ-point phonons with their ground state (9 atoms, 144 k-points): 20 s on 16 vCPUs (AMD EPYC).", "r²SCAN DFPT permittivity and Born charges with their ground state (9 atoms, 144 k-points, further k-points of its own for the field's response): 79 s on 4 vCPUs (AMD EPYC 7R43).", "Together these used 11 vCPU-minutes."]}}